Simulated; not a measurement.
{"series": "The ions of RuO2X2, in the gas", "what_changes": "the ligand X", "about": "These values are gathered from the members' own records, and the series may have further members that aren't given here. A pair of members is compared in the methods that have both. The methods disagree on it if two put it in opposite orders, each by more than any stated margin, and it's otherwise too close to tell if one is within that margin. Signs are counted likewise. A percentage is null where the mean size is within the margin. Agreement between methods doesn't show that they're right.", "quantities": [{"quantity": "the vertical ionisation energy, in eV", "methods_and_checks": ["Single points in PySCF, in a triple-zeta basis with diffuse functions (quadruple zeta for CCSD(T)), on ωB97X-D3(BJ) structures, with a shared spin–orbit shift and, unless the value is vertical, zero-point energy. A member may never have been made. The check that follows covers only the members that are marked as within it. On 24 measured vertical ionisation energies of transition metals' compounds (d⁰ and d¹⁰ halides and oxides, metallocenes and two carbonyls), ωB97M-V is off by a mean of 0.22 eV (2.3%), which passes the limit of 5% that was set beforehand, as do its trends."], "members": [{"member": "RuO2H2 (X = H)", "note": "The double hybrid lies 0.96 eV outside the other functionals' range for this value. Either side may be wrong, as where one determinant describes a species badly. In the reference determinant of B2GP-PLYP-D3(BJ), RuO2H2⁺ at the neutral's structure is a mixture of spins (⟨S²⟩ is 0.99, against 0.75 for a pure doublet), which makes B2GP-PLYP-D3(BJ) less sure.", "ωB97M-V": 11.21, "PBE0-D3(BJ)": 11.06, "r²SCAN-D4": 10.83, "B2GP-PLYP-D3(BJ)": 12.17, "CCSD(T)": 10.99}, {"member": "RuO2F2 (X = F)", "note": "ωB97M-V is 0.41 eV from CCSD(T) for this value, so the main value is unsure. In the reference determinant of B2GP-PLYP-D3(BJ), RuO2F2⁺ at the neutral's structure is a mixture of spins (⟨S²⟩ is 1.31, against 0.75 for a pure doublet), which makes B2GP-PLYP-D3(BJ) less sure.", "ωB97M-V": 11.47, "PBE0-D3(BJ)": 11.18, "r²SCAN-D4": 10.66, "B2GP-PLYP-D3(BJ)": 11.98, "CCSD(T)": 11.06}, {"member": "RuO2Cl2 (X = Cl)", "note": "ωB97M-V is 0.40 eV from CCSD(T) for this value, so the main value is unsure. The double hybrid lies 0.66 eV outside the other functionals' range for this value. Either side may be wrong, as where one determinant describes a species badly. Its own record has more doubts.", "ωB97M-V": 10.66, "PBE0-D3(BJ)": 10.31, "r²SCAN-D4": 9.89, "B2GP-PLYP-D3(BJ)": 11.31, "CCSD(T)": 10.26}, {"member": "RuO2Br2 (X = Br)", "note": "ωB97M-V is 0.42 eV from CCSD(T) for this value, so the main value is unsure. In the reference determinant of B2GP-PLYP-D3(BJ), RuO2Br2⁺ at the neutral's structure is a mixture of spins (⟨S²⟩ is 1.45, against 0.75 for a pure doublet), which makes B2GP-PLYP-D3(BJ) less sure.", "ωB97M-V": 10.31, "PBE0-D3(BJ)": 9.92, "r²SCAN-D4": 9.53, "B2GP-PLYP-D3(BJ)": 10.83, "CCSD(T)": 9.88}, {"member": "RuO2I2 (X = I)", "note": "The double hybrid lies 0.68 eV outside the other functionals' range for this value. Either side may be wrong, as where one determinant describes a species badly. In the reference determinant of B2GP-PLYP-D3(BJ), RuO2I2⁺ at the neutral's structure is a mixture of spins (⟨S²⟩ is 1.26, against 0.75 for a pure doublet), which makes B2GP-PLYP-D3(BJ) less sure.", "ωB97M-V": 9.53, "PBE0-D3(BJ)": 9.36, "r²SCAN-D4": 8.96, "B2GP-PLYP-D3(BJ)": 10.21, "CCSD(T)": 9.46}, {"member": "RuO2(OH)2 (X = OH, hydroxo)", "note": "ωB97M-V is 0.39 eV from CCSD(T) for this value, so the main value is unsure. The double hybrid lies 0.77 eV outside the other functionals' range for this value. Either side may be wrong, as where one determinant describes a species badly. Its own record has more doubts.", "ωB97M-V": 10.68, "PBE0-D3(BJ)": 10.38, "r²SCAN-D4": 9.94, "B2GP-PLYP-D3(BJ)": 11.45, "CCSD(T)": 10.28}], "agreement": {"margin": 0.05, "all methods": {"on_each_member's_sign": {"agree": 6, "disagree": 0}, "on_each_pair's_order": {"agree": 13, "disagree": 1, "too_close_to_tell": 1}}, "PBE0-D3(BJ) against ωB97M-V": {"on_each_member's_sign": {"agree": 6, "disagree": 0}, "on_each_pair's_order": {"agree": 14, "disagree": 0, "too_close_to_tell": 1}, "mean_difference": -0.275, "mean_absolute_difference_as_percent_of_the_mean_size": 2.6, "mean_absolute_difference_in_changes_between_members_as_percent_of_their_mean_size": 14.1}, "r²SCAN-D4 against ωB97M-V": {"on_each_member's_sign": {"agree": 6, "disagree": 0}, "on_each_pair's_order": {"agree": 13, "disagree": 1, "too_close_to_tell": 1}, "mean_difference": -0.675, "mean_absolute_difference_as_percent_of_the_mean_size": 6.3, "mean_absolute_difference_in_changes_between_members_as_percent_of_their_mean_size": 22.6}, "B2GP-PLYP-D3(BJ) against ωB97M-V": {"on_each_member's_sign": {"agree": 6, "disagree": 0}, "on_each_pair's_order": {"agree": 13, "disagree": 1, "too_close_to_tell": 1}, "mean_difference": 0.682, "mean_absolute_difference_as_percent_of_the_mean_size": 6.4, "mean_absolute_difference_in_changes_between_members_as_percent_of_their_mean_size": 24.4}, "CCSD(T) against ωB97M-V": {"on_each_member's_sign": {"agree": 6, "disagree": 0}, "on_each_pair's_order": {"agree": 14, "disagree": 0, "too_close_to_tell": 1}, "mean_difference": -0.322, "mean_absolute_difference_as_percent_of_the_mean_size": 3.0, "mean_absolute_difference_in_changes_between_members_as_percent_of_their_mean_size": 19.1}}}, {"quantity": "the adiabatic ionisation energy, in eV"}, {"quantity": "the adiabatic electron affinity, in eV", "methods_and_checks": ["Single points in PySCF, in a triple-zeta basis with diffuse functions (quadruple zeta for CCSD(T)), on ωB97X-D3(BJ) structures, with a shared spin–orbit shift and, unless the value is vertical, zero-point energy. A member may never have been made. Each ion has the lowest form that any start reached. Other isomers weren't searched for, and may lie lower. The check that follows covers only the members that are marked as within it. On 36 measured adiabatic electron affinities of transition metals' compounds (mostly oxides and carbonyls, with only two halides), ωB97M-V is off by a mean of 0.20 eV (9.8%), which passes the limit of 12% that was set beforehand, as do its trends."], "members": [{"member": "RuO2H2 (X = H)", "ωB97M-V": 2.17, "PBE0-D3(BJ)": 2.1, "r²SCAN-D4": 2.0, "B2GP-PLYP-D3(BJ)": 1.75, "CCSD(T)": 1.9}, {"member": "RuO2F2 (X = F)", "ωB97M-V": 3.56, "PBE0-D3(BJ)": 3.43, "r²SCAN-D4": 3.2, "B2GP-PLYP-D3(BJ)": 3.02, "CCSD(T)": 3.28}, {"member": "RuO2Cl2 (X = Cl)", "ωB97M-V": 3.67, "PBE0-D3(BJ)": 3.51, "r²SCAN-D4": 3.33, "B2GP-PLYP-D3(BJ)": 3.01, "CCSD(T)": 3.35}, {"member": "RuO2Br2 (X = Br)", "ωB97M-V": 3.6, "PBE0-D3(BJ)": 3.44, "r²SCAN-D4": 3.26, "B2GP-PLYP-D3(BJ)": 2.89, "CCSD(T)": 3.28}, {"member": "RuO2I2 (X = I)", "ωB97M-V": 3.46, "PBE0-D3(BJ)": 3.31, "r²SCAN-D4": 3.17, "B2GP-PLYP-D3(BJ)": 2.73, "CCSD(T)": 3.12}, {"member": "RuO2(OH)2 (X = OH, hydroxo)", "ωB97M-V": 2.71, "PBE0-D3(BJ)": 2.54, "r²SCAN-D4": 2.32, "B2GP-PLYP-D3(BJ)": 2.18, "CCSD(T)": 2.42}], "agreement": {"margin": 0.05, "all methods": {"on_each_member's_sign": {"agree": 6, "disagree": 0}, "on_each_pair's_order": {"agree": 12, "disagree": 1, "too_close_to_tell": 2}}, "PBE0-D3(BJ) against ωB97M-V": {"on_each_member's_sign": {"agree": 6, "disagree": 0}, "on_each_pair's_order": {"agree": 14, "disagree": 0, "too_close_to_tell": 1}, "mean_difference": -0.14, "mean_absolute_difference_as_percent_of_the_mean_size": 4.4, "mean_absolute_difference_in_changes_between_members_as_percent_of_their_mean_size": 5.8}, "r²SCAN-D4 against ωB97M-V": {"on_each_member's_sign": {"agree": 6, "disagree": 0}, "on_each_pair's_order": {"agree": 13, "disagree": 0, "too_close_to_tell": 2}, "mean_difference": -0.315, "mean_absolute_difference_as_percent_of_the_mean_size": 9.9, "mean_absolute_difference_in_changes_between_members_as_percent_of_their_mean_size": 12.8}, "B2GP-PLYP-D3(BJ) against ωB97M-V": {"on_each_member's_sign": {"agree": 6, "disagree": 0}, "on_each_pair's_order": {"agree": 13, "disagree": 0, "too_close_to_tell": 2}, "mean_difference": -0.598, "mean_absolute_difference_as_percent_of_the_mean_size": 18.7, "mean_absolute_difference_in_changes_between_members_as_percent_of_their_mean_size": 21.5}, "CCSD(T) against ωB97M-V": {"on_each_member's_sign": {"agree": 6, "disagree": 0}, "on_each_pair's_order": {"agree": 14, "disagree": 0, "too_close_to_tell": 1}, "mean_difference": -0.303, "mean_absolute_difference_as_percent_of_the_mean_size": 9.5, "mean_absolute_difference_in_changes_between_members_as_percent_of_their_mean_size": 4.9}}}, {"quantity": "the peak of the total cross section for ionisation by electrons, in Å²", "methods_and_checks": ["The binary-encounter-Bethe (BEB) model, on PySCF's Hartree–Fock orbitals with its threshold moved to DFT's ionisation energy, or on G₀W₀'s levels from ωB97X-D3(BJ). Both have core potentials beyond Ne. On 1 measured peak cross section of a transition metal's compound, BEB on Hartree–Fock's levels is off by 0.30 Å² (2.0%), but that is too few to judge."], "members": [{"member": "RuO2H2 (X = H)", "BEB on Hartree–Fock's levels": 7.32, "BEB on G₀W₀'s levels": 8.59}, {"member": "RuO2F2 (X = F)", "BEB on Hartree–Fock's levels": 7.83, "BEB on G₀W₀'s levels": 9.62}, {"member": "RuO2Cl2 (X = Cl)", "BEB on Hartree–Fock's levels": 11.8, "BEB on G₀W₀'s levels": 14.0}, {"member": "RuO2Br2 (X = Br)", "BEB on Hartree–Fock's levels": 13.3, "BEB on G₀W₀'s levels": 15.6}, {"member": "RuO2I2 (X = I)", "BEB on Hartree–Fock's levels": 15.4, "BEB on G₀W₀'s levels": 18.0}, {"member": "RuO2(OH)2 (X = OH, hydroxo)", "BEB on Hartree–Fock's levels": 9.61, "BEB on G₀W₀'s levels": 11.8}], "agreement": {"BEB on G₀W₀'s levels against BEB on Hartree–Fock's levels": {"on_each_member's_sign": {"agree": 6, "disagree": 0}, "on_each_pair's_order": {"agree": 15, "disagree": 0}, "mean_difference": 2.06, "mean_absolute_difference_as_percent_of_the_mean_size": 18.9, "mean_absolute_difference_in_changes_between_members_as_percent_of_their_mean_size": 13.9}}}, {"quantity": "the mean static electronic polarisability, in Å³", "methods_and_checks": ["ωB97M-V without its VV10 term, in PySCF, with all electrons in x2c-TZVPPall and diffuse functions. The polarisability is the electronic part alone, from the dipole in small static fields. The check that follows covers only the members that are marked as within it. On 16 measured polarisabilities (of hydrides, halides, three metallocenes and OsO4), ωB97M-V is off by a mean of 0.31 Å³ (3.6%), which passes the limit of 6% that was set beforehand, as do its trends."], "members": [{"member": "RuO2H2 (X = H)", "ωB97M-V": 6.53}, {"member": "RuO2F2 (X = F)", "ωB97M-V": 6.45}, {"member": "RuO2Cl2 (X = Cl)", "ωB97M-V": 10.7}, {"member": "RuO2Br2 (X = Br)", "ωB97M-V": 12.9}, {"member": "RuO2I2 (X = I)", "ωB97M-V": 16.6}, {"member": "RuO2(OH)2 (X = OH, hydroxo)", "ωB97M-V": 7.94}]}]}